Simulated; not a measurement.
{"formula": "RaCeAs2", "space_group": "R-3m", "property": "band gap", "method": {"name": "HSE06, without phonons or spin–orbit coupling, but for the values that name the coupling", "program": "dft", "known_error": "In our three tests on gaps that end in an empty f level, HSE06 without spin–orbit coupling lay 0 to 1.1 eV above the measured optical gap."}, "notes": ["The change that spin–orbit coupling makes to the gap is from HSE06 made self-consistent with it.", "Coordinates of k are in the reciprocal axes of the conventional cell.", "The remaining notes are on the crystal's structure and ground state.", "Nearly all the compounds of Ra from which the hull is built are copies of like elements' compounds, so a missing competing phase is likelier than usual.", "r²SCAN leaves the 4f electron of trivalent Ce at the Fermi level, which can make an insulator a metal. A partly filled 4f shell has several states in r²SCAN, and a calculation can end in one that is up to 0.1 eV per atom above the lowest."], "caution": "The crystal's structure or ground state is in some doubt; see the notes after the results.", "structure": {"cell": {"a": 4.419, "c": 22.723}, "sites": [["Ra", "3a", 0, 0, 0], ["Ce", "3b", 0, 0, 0.5], ["As", "6c", 0, 0, 0.2329]], "relaxed_in": "r²SCAN+rVV10", "starting_structure": "a guess, made by putting other elements into another crystal's structure, with its cell estimated from like compounds, by learned potentials and a fit to DFT's volumes"}, "values": {"band_gap_eV": 0.98, "gap_type": "indirect", "valence_top_at": "Γ", "conduction_bottom_at": "zone-boundary point k = (0, 0.5, 1)", "least_direct_gap_eV": 1.18, "least_direct_gap_at": "zone-boundary point k = (0, 0.5, 1)", "band_gap_with_spin_orbit_eV": 0.91, "least_direct_gap_with_spin_orbit_eV": 1.08}, "ground_state": {"method": "r²SCAN+rVV10", "program": "dft", "energy_above_hull_meV_per_atom": 49, "band_gap_eV": 0.73, "band_gap_with_spin_orbit_eV": 0.65, "magnetic_order": "none"}, "notes_on_the_results": {"notes": ["The remaining notes are on the crystal's structure and ground state.", "Its Ce comes out tetravalent, with no moment, which is doubtful in a compound without N, O, F or Cl: in our tests Ce was trivalent in all 30 such compounds that had a gap and a measured structure, though most of their formulas ask for that. So the real crystal, if it exists, may have moments on Ce, and then a narrower gap or none, whatever the method's usual error."]}, "run_times": {"this_property": ["HSE06 single point with band energies (4 atoms, 108 k-points, bands at 4 k-points): 2.3 min on 16 vCPUs (Intel Xeon).", "HSE06 single point (4 atoms, 32 k-points): 18 s on 16 vCPUs (Intel Xeon).", "HSE06+SOC single point (4 atoms, 32 k-points): 80 s on 16 vCPUs (AMD EPYC).", "Together these used 62 vCPU-minutes."]}}